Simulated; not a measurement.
{"formula": "Sr2Ca3Sb4", "space_group": "P2_1/c", "property": "surface energy and band edges", "of": {"face": "(1 0 0)", "termination": "Sb, with Sr at 0.69 Å beneath it as cut"}, "method": {"name": "r²SCAN+rVV10 on a slab, with HSE06 for the band edges that are marked so", "program": "dft", "known_error": "In our tests on ten faces, ionisation energies were on average 0.4 eV off in HSE06 and 0.8 in r²SCAN, and up to 1.1 and 1.7 too low (MgO), and seven faces' affinities 0.3 and 0.4 eV off on average, and up to 0.9 and 1.2; the surface energy is untested."}, "notes": ["The cut breaks 11.5 Sr–Sb (3.36 to 3.84 Å) and 5.7 Ca–Sb (3.19 Å) bonds per nm², besides 5.7 Sr–Ca (3.68 Å) contacts, for the two new faces together.", "The slab is bare and stoichiometric. A learned potential (PET-OMat) chose its cut and starting positions, from which r²SCAN+rVV10 relaxed it, with its middle held. A reconstruction may have been missed.", "The values leave out spin–orbit coupling."], "caution": "The crystal's structure or ground state is in some doubt; see the notes after the results.", "values": {"surface_energy_J_per_m2": 0.73, "ionisation_energy_eV": 4.65, "electron_affinity_eV": 4.36, "ionisation_energy_hse06_eV": 4.72, "electron_affinity_hse06_eV": 4.18, "gap_at_face_eV": 0.29, "tensile_surface_stress_averaged_over_directions_N_per_m": 0.3, "outer_atoms_move_out_from_slab_middle_A": {"Sb": -0.08}}, "structure": {"cell": {"a": 8.905, "b": 8.387, "c": 8.32, "beta": 112.99}, "sites": [["Sr", "4e", 0.3175, 0.186, 0.4519], ["Ca", "2a", 0, 0, 0], ["Ca", "4e", 0.277, 0.6522, 0.2826], ["Sb", "4e", 0.0053, 0.1234, 0.623], ["Sb", "4e", 0.4012, 0.5405, 0.6766]], "relaxed_in": "r²SCAN+rVV10", "starting_structure": "a guess, made by putting other elements into another crystal's structure, and relaxing or resizing it with learned potentials", "slab": {"atoms": 54, "thickness_A": 24.6, "surface_cell": {"a": 8.32, "b": 8.39, "gamma": 90.0}}}, "ground_state": {"method": "r²SCAN+rVV10", "program": "dft", "energy_above_hull_meV_per_atom": 0, "magnetic_order": "none"}, "notes_on_the_results": {"notes": ["The remaining notes are on the crystal's structure and ground state.", "In r²SCAN+rVV10, a gap as narrow as this crystal's is often half the real one, or less."]}, "run_times": {"this_property": ["The learned potential PET-OMat, first guess at the structure, which DFT may not use (18 atoms): 10 s on 4 vCPUs (AMD EPYC).", "The learned potential PET-OMat, screening and relaxations of candidate slabs, 3 runs (at most 128 atoms): from 67 s (1 face) to 5.1 min (15 faces) on 16 vCPUs, summing to 7.9 min.", "r²SCAN+rVV10 relaxation in a fixed cell, 9 runs (cell with vacuum): from 35 s (36 atoms, 9 k-points, 4 steps) to 19 min (108 atoms, 15 k-points, 9 steps) on 16 vCPUs (Intel Xeon), summing to 38 min.", "r²SCAN+rVV10 single point, 17 runs: from 17 s (18 atoms, 80 k-points) to 9.0 min (108 atoms, 28 k-points, cell with vacuum) on 16 vCPUs (Intel Xeon), summing to 40 min.", "r²SCAN+rVV10 single point with band energies, 6 runs: from 14 s (18 atoms, 36 k-points, bands at 1 k-point) to 14 min (108 atoms, 28 k-points, bands at 17 k-points, cell with vacuum) on 16 vCPUs (Intel Xeon), summing to 27 min.", "HSE06 single point with band energies (18 atoms, 36 k-points, bands at 6 k-points): 50 s on 32 vCPUs (Intel Xeon).", "HSE06 single point with band energies, 5 runs (18 atoms, 36 k-points): from 50 s (bands at 8 k-points) to 91 s (bands at 17 k-points) on 32 vCPUs (AMD EPYC), summing to 6.0 min.", "HSE06 single point, 2 runs (36 atoms, 4 k-points, cell with vacuum): 93 s to 3.2 min each on 16 vCPUs (Intel Xeon).", "Together these used 35 vCPU-hours.", "These runs were for 4 cuts of its faces together."]}}